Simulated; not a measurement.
{"formula": "Nb2MoFe", "space_group": "P4/mmm", "property": "magnetic moments under pressure", "method": {"name": "r²SCAN, from cells of slightly less and more volume with the shape and atoms relaxed, at 0 K", "program": "dft", "known_error": "In our tests of r²SCAN on three strongly magnetic metals, the net moment's fall with pressure was within 12% of the measured one in two of them, but three times too small in YFe₂, and in 29 crystals whose d ln m/d ln V was 1 or more, another meta-GGA found no magnetic order in half, and typically differed by a factor of two in the rest."}, "notes": ["The remaining notes are on the crystal's structure and ground state.", "r²SCAN puts the magnetic metals Cr, Fe and Co too low in energy beside many of their compounds, so one that has been made can seem unstable, most of all where that element is among its competing phases.", "r²SCAN can give a metal moments that are too large, or that the real one lacks, and can choose the wrong order."], "values": {"log_moment_slope_with_log_volume": 2.57, "hydrostatic_bulk_modulus_GPa": 187}, "structure": {"cell": {"a": 3.194, "c": 6.196}, "sites": [["Nb", "2g", 0, 0, 0.2545], ["Mo", "1c", 0.5, 0.5, 0], ["Fe", "1d", 0.5, 0.5, 0.5]], "relaxed_in": "r²SCAN", "starting_structure": "a calculated one from the Alexandria database"}, "ground_state": {"method": "r²SCAN", "program": "dft", "energy_above_hull_meV_per_atom": 64, "magnetic_order": "ferromagnetic"}, "notes_on_the_results": {"notes": ["With 2% less and more volume (steps of 0.02 in ln V), and the shape and atoms relaxed, in the same magnetic order, the pressure changes by +3.90 and −3.58 GPa, which is a bulk modulus of 187 GPa. Each 1% of volume changes a by 0.34% and c by 0.33%.", "The integral of the spin density's size, which is 0.86 μB per atom, changes by −5.19% when squeezed and by +5.11% when stretched, so d ln m/d ln V is 2.57. The net moment changes by −0.047 and +0.042 μB per formula unit."]}, "run_times": {"this_property": ["r²SCAN relaxation in a fixed cell, 5 runs (4 atoms, 3,388 k-points, spin-polarised): from 17 s (1 step) to 21 s (3 steps) on 16 vCPUs (Intel Xeon), summing to 94 s."]}}